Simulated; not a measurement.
{"formula": "Ag4ZnAl2", "space_group": "R-3m", "property": "Bader charges", "method": {"name": "r²SCAN, with Bader's analysis of the density", "program": "our DFT code", "known_error": "In our tests on over 100 crystals, our DFT code's and VASP's mean charges of an element differed by 0.01 e in the median, and by about 0.3 e at most, in perchlorates, where our DFT code's match a calculation with all the electrons."}, "notes": ["Sites are numbered by element in the order of the structure's list, and are given only where an element's atoms differ by 0.05 e or more.", "A Bader charge is not an oxidation state: in a salt it's usually smaller, and in an alloy it also counts how the atoms share the space.", "Our own script averages the atoms' charges, and gives any maximum of the density on a bond between two like atoms of a non-metal or metalloid to those atoms.", "Electrons between the atoms, as in an electride, count as an atom's unless the density has a maximum there."], "structure": {"cell": {"a": 4.405, "c": 21.431}, "sites": [["Ag", "6c", 0, 0, 0.128], ["Ag", "6c", 0, 0, 0.3796], ["Zn", "3a", 0, 0, 0], ["Al", "6c", 0, 0, 0.2506]], "relaxed_in": "r²SCAN", "starting_structure": "a calculated one from the Alexandria database"}, "values": {"mean_charges_e": {"Ag": -0.7, "Zn": 0.27, "Al": 1.27}, "charges_of_unlike_sites_e": {"Ag1": -0.59, "Ag2": -0.82}, "mean_basin_volumes_Å3": {"Ag": 21.6, "Zn": 13.0, "Al": 10.2}}, "ground_state": {"method": "r²SCAN", "program": "our DFT code", "energy_above_hull_meV_per_atom": 76, "magnetic_order": "none"}, "run_times": {"this_property": ["Our DFT code, r²SCAN single point with Bader charges (7 atoms, 864 k-points): 27 s on 4 vCPUs (Intel Xeon)."]}}